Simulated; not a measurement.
{"formula": "Sc6Cu2Au", "space_group": "Immm", "property": "electric field gradients and quadrupole couplings", "method": {"name": "r²SCAN", "program": "dft", "known_error": "These runs use the DFT code's usual PAW data, as the ground state did."}, "notes": ["The gradients are for atoms at rest. Vzz is the tensor's principal value of largest size. A coupling is the size of eQVzz/h, for the isotope's tabulated quadrupole moment Q (Stone, IAEA, INDC(NDS)-0833, 2021). A site's number counts its element's sites in the structure's order.", "Spin–orbit coupling is left out, which can move the gradients at and beside Au. In our tests it moved some heavy elements' by next to nothing, and Bi's in Bi₂Se₃ by over half.", "The gradients are those of the magnetic state, whose order, uneven filling of the orbitals or slight distortion can give a site a gradient or an asymmetry that the structure's symmetry forbids. Where it makes a site's atoms differ, the largest is given. An NQR line leaves out the hyperfine field of that order, which would split it."], "caution": "Some of these results are doubtful; see the notes after them.", "values": {"sites": {"Sc1": {"Vzz_1e21_V_per_m2": -1.78, "asymmetry": 0.31, "isotope": "45Sc", "quadrupole_coupling_size_MHz": 9.48, "highest_NQR_line_MHz": 2.01}, "Sc2": {"Vzz_1e21_V_per_m2": 2.67, "asymmetry": 0.8, "isotope": "45Sc", "quadrupole_coupling_size_MHz": 14.2, "highest_NQR_line_MHz": 2.84}, "Sc3": {"Vzz_1e21_V_per_m2": -3.32, "asymmetry": 0.02, "isotope": "45Sc", "quadrupole_coupling_size_MHz": 17.7, "highest_NQR_line_MHz": 3.79}, "Cu1": {"Vzz_1e21_V_per_m2": -7.84, "asymmetry": 0.97, "isotope": "63Cu", "quadrupole_coupling_size_MHz": 41.7, "highest_NQR_line_MHz": 23.9}, "Cu2": {"Vzz_1e21_V_per_m2": -2.34, "asymmetry": 0.56, "isotope": "63Cu", "quadrupole_coupling_size_MHz": 12.4, "highest_NQR_line_MHz": 6.53}, "Au1": {"Vzz_1e21_V_per_m2": 10.7, "asymmetry": 0.92, "Vzz_axis": "along a", "isotope": "197Au", "quadrupole_coupling_size_MHz": 141, "highest_NQR_line_MHz": 79.9}, "Au2": {"Vzz_1e21_V_per_m2": 6.91, "asymmetry": 0.65, "Vzz_axis": "along a", "isotope": "197Au", "quadrupole_coupling_size_MHz": 91.4, "highest_NQR_line_MHz": 48.8}}}, "structure": {"cell": {"a": 8.867, "b": 8.983, "c": 9.107}, "sites": [["Sc", "8l", 0, 0.2158, 0.1747], ["Sc", "8m", 0.299, 0, 0.2427], ["Sc", "8n", 0.3164, 0.2764, 0], ["Cu", "4e", 0.1386, 0, 0], ["Cu", "4i", 0, 0, 0.3714], ["Au", "2b", 0, 0.5, 0.5], ["Au", "2d", 0.5, 0, 0.5]], "relaxed_in": "r²SCAN", "starting_structure": "a calculated one from the Alexandria database"}, "ground_state": {"method": "r²SCAN", "program": "dft", "energy_above_hull_meV_per_atom": 51, "magnetic_order": "ferromagnetic", "kind_of_order_is_decided_in_this_method": false}, "notes_on_the_results": {"notes": ["By Löwdin's projections in the DFT code, Au1's d orbitals hold 9.55 electrons, and dxy + dx²−y² − (dxz + dyz)/2 − dz² is −0.02, with z along the axis of Vzz; Au2's d orbitals hold 9.52 electrons, and dxy + dx²−y² − (dxz + dyz)/2 − dz² is −0.02, with z along the axis of Vzz. These counts move charge from anions to cations, so they compare only between sites with like neighbours, and to about 0.03 electron. A positive imbalance makes Vzz more positive, but uneven p orbitals, which aren't counted, often outweigh it.", "The gradient at Au1 and Au2 is less sure than the known error says. Those of linear gold(I) were 11 to 38% too small, and those of square-planar gold(III) up to 1.9 mm/s off, most of all where the measured one is near zero.", "At Sc1, Sc2, Sc3, Cu1 and Cu2, a coarser mesh of k-points may change the gradient by up to a quarter, or by 0.04 × 10²¹ V/m² where it is small.", "Where the asymmetry is near 1, Vzz's sign and axis say little.", "The remaining notes are on the crystal's structure and ground state.", "The magnetic order is undecided, since the lowest states are too close to rank with confidence. DFT often gives a metal weak moments that the real one lacks, so this one's may not be real."]}, "run_times": {"this_property": ["r²SCAN single point with electric field gradients (18 atoms, 500 k-points, spin-polarised): 5.2 min on 16 vCPUs (Intel Xeon).", "r²SCAN single point with electric field gradients on a coarser k-mesh as a check (18 atoms, 256 k-points, spin-polarised): 2.8 min on 16 vCPUs (Intel Xeon).", "r²SCAN single point (18 atoms, 256 k-points, spin-polarised): 2.6 min on 16 vCPUs (Intel Xeon).", "Together these used 2.8 vCPU-hours."]}}